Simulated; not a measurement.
{"formula": "MgHfO3", "space_group": "Cmcm", "property": "electric field gradients and quadrupole couplings", "method": {"name": "r²SCAN", "program": "dft", "known_error": "In our tests on 74 crystals, 83 quadrupole couplings of various elements lay typically 10% from the measured ones, and within 25% four times in five, though small ones can be far off."}, "notes": ["The gradients are for atoms at rest. Vzz is the tensor's principal value of largest size. A coupling is the size of eQVzz/h, for the isotope's tabulated quadrupole moment Q (Stone, IAEA, INDC(NDS)-0833, 2021). A site's number counts its element's sites in the structure's order.", "Spin–orbit coupling is left out, which can move the gradients at and beside Hf. In our tests it moved some heavy elements' by next to nothing, and Bi's in Bi₂Se₃ by over half.", "The remaining notes are on the crystal's structure and ground state.", "The gap in r²SCAN is typically 20 to 30% too narrow, by our tests."], "caution": "Some of these results are doubtful; see the notes after them.", "values": {"sites": {"Mg1": {"Vzz_1e21_V_per_m2": -2.72, "asymmetry": 0.84, "Vzz_axis": "along b", "isotope": "25Mg", "quadrupole_coupling_size_MHz": 13.1, "highest_NQR_line_MHz": 3.56}, "Mg2": {"Vzz_1e21_V_per_m2": -0.46, "asymmetry": 0.92, "Vzz_axis": "along c", "isotope": "25Mg", "quadrupole_coupling_size_MHz": 2.24, "highest_NQR_line_MHz": 0.6}, "Hf": {"Vzz_1e21_V_per_m2": 14.8, "asymmetry": 0.42, "isotope": "177Hf", "quadrupole_coupling_size_MHz": 1209, "highest_NQR_line_MHz": 254}, "O1": {"Vzz_1e21_V_per_m2": 3.72, "asymmetry": 0.1, "isotope": "17O", "quadrupole_coupling_size_MHz": 2.31, "highest_NQR_line_MHz": 0.69}, "O2": {"Vzz_1e21_V_per_m2": -1.58, "asymmetry": 0.69, "isotope": "17O", "quadrupole_coupling_size_MHz": 0.98, "highest_NQR_line_MHz": 0.273}, "O3": {"Vzz_1e21_V_per_m2": 2.4, "asymmetry": 0.1, "isotope": "17O", "quadrupole_coupling_size_MHz": 1.49, "highest_NQR_line_MHz": 0.445}}}, "structure": {"cell": {"a": 7.812, "b": 7.741, "c": 7.769}, "sites": [["Mg", "4c", 0, 0.0193, 0.25], ["Mg", "4c", 0, 0.4533, 0.25], ["Hf", "8d", 0.25, 0.25, 0], ["O", "8e", 0.3366, 0, 0], ["O", "8f", 0, 0.1694, 0.569], ["O", "8g", 0.1671, 0.2296, 0.25]], "relaxed_in": "r²SCAN", "starting_structure": "a guess, made by putting other elements into another crystal's structure, and relaxing or resizing it with learned potentials"}, "ground_state": {"method": "r²SCAN", "program": "dft", "energy_above_hull_meV_per_atom": 201, "magnetic_order": "none"}, "notes_on_the_results": {"notes": ["Where the asymmetry is near 1, Vzz's sign and axis say little.", "The remaining notes are on the crystal's structure and ground state.", "Another structure of this formula, one from Alexandria in space group R3c, lies 169 meV per atom below the crystal."]}, "run_times": {"this_property": ["r²SCAN single point with electric field gradients (20 atoms, 150 k-points): 19 s on 4 vCPUs (AMD EPYC)."]}}